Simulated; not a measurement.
{"formula": "La2IrGa8", "space_group": "P4/mmm", "property": "Mössbauer parameters", "of": {"nucleus": "193Ir"}, "method": {"name": "r²SCAN", "program": "dft", "known_error": "These runs use's own PAW data, which differ from the ground state's."}, "notes": ["Spin–orbit coupling is left out, which can move the gradients at and beside Ir. In our tests it moved some heavy elements' by next to nothing, and Bi's in Bi₂Se₃ by over half."], "values": {"sites": {"Ir": {"isomer_shift_mm_per_s": -0.04, "quadrupole_splitting_mm_per_s": -0.45, "Vzz_1e21_V_per_m2": -2.94, "asymmetry": 0, "Vzz_axis": "along c"}}}, "structure": {"cell": {"a": 4.414, "c": 11.527}, "sites": [["La", "2g", 0, 0, 0.3033], ["Ir", "1a", 0, 0, 0], ["Ga", "2e", 0, 0.5, 0.5], ["Ga", "2h", 0.5, 0.5, 0.2931], ["Ga", "4i", 0, 0.5, 0.1146]], "relaxed_in": "r²SCAN", "starting_structure": "a calculated one from the Alexandria database"}, "ground_state": {"method": "r²SCAN", "program": "dft", "energy_above_hull_meV_per_atom": 120, "magnetic_order": "none"}, "notes_on_the_results": {"notes": ["The parameters are for atoms at rest. Velocities are for the γ ray of 73 keV. The splitting has the sign of eQVzz, for the ground level's tabulated quadrupole moment Q of +751 mb (Stone, IAEA, INDC(NDS)-0833, 2021).", "At Ir, a coarser mesh of k-points changes the quadrupole splitting by 0.02 mm/s.", "By Löwdin's projections in the DFT code, Ir's d orbitals hold 8.08 electrons, and dxy + dx²−y² − (dxz + dyz)/2 − dz² is −0.06, with z along the axis of Vzz. These counts move charge from anions to cations, so they compare only between sites with like neighbours, and to about 0.03 electron. A positive imbalance makes Vzz more positive, but uneven p orbitals, which aren't counted, often outweigh it.", "The isomer shift is against Ir metal, from the density at the nucleus by a straight line that is fitted to the measured shifts of 7 sites. So few sites make the known error itself unsure, and five of them are complex ions, which we calculated in salts of our own choice."]}, "run_times": {"this_property": ["r²SCAN single point with electric field gradients (11 atoms, 800 k-points): 77 s on 4 vCPUs (Intel Xeon).", "r²SCAN single point with electric field gradients on a coarser k-mesh as a check (11 atoms, 384 k-points): 23 s on 4 vCPUs (Intel Xeon).", "r²SCAN single point (11 atoms, 384 k-points): 31 s on 4 vCPUs (AMD EPYC).", "Together these used 8.7 vCPU-minutes."]}}